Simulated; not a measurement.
{"material": "amorphous Hf₅₆Si₃₉Y₅ oxide", "family": "amorphous high-κ oxides", "design": {"base": "Hf", "second": "Y", "second_percent": 5, "third": "Si", "third_percent": 39, "fourth": null, "fourth_percent": 0, "nitrogen": 0}, "nominal_atomic_percent": {"Hf": 18.82, "O": 66.39, "Si": 13.11, "Y": 1.68}, "method": "One cell of this glass, which learned potentials quenched from the melt and DFT then relaxed. One cell's values scatter about the glass's. Springs kept the hot anions from pairing. So fast a quench leaves more disorder than a real glass has, and the composition may really crystallise or unmix. VASP then calculated the cells in r²SCAN+rVV10 at one k-point, without spin. A cell counts as relaxed if no force is over 0.15 eV/Å. A learned potential proposes how the ions follow a strain or a field, and directions in which it slides are pinned. That can leave one cell's modulus a fifth too high. The moduli are Voigt's averages, an upper bound. Neighbours are counted within 1.32 times the cation's usual distance to its three nearest anions, and their means are over the cations. The mean bond length averages each kind of bond's median. The formation energy is from the elements' crystals and molecules, whose runs had their own cutoff and k-meshes, with no correction. The electrons' responses are plain r²SCAN's. The spectrum is of independent electrons on a finer mesh, with the empty bands raised by HSE06's shift. Tauc's line is fitted where α is 30,000 to 200,000 per cm, and no gap is given where it ends well below the cells' lowest transitions. The index is at 633 nm, from ε∞ in a finite field, with that spectrum's dispersion.", "check_against_measurements": {"summary": "Against measurements on dense films and bulk glasses of oxides and oxynitrides, this method's mean error, and its root-mean-square error in a change, were: density 1% low and 5% (45 cases); Young's modulus 18% low and 21% (29 cases); index 1% high and 3% (34 cases); dielectric constant κ 3% low and 37% (76 cases); Tauc gap 13% low and 23% (31 cases, and 1 with no value). Over amorphous materials of all sorts, they were 1% high and 2% for 50 bond lengths, and 1% high and 13% for 53 coordination numbers. No formation energy or thermal conductivity was compared.", "properties": {"density": {"bar": "met", "least_change_taken_as_resolved": "12%"}, "Young's modulus": {"bar": "missed, with an error in a change of 21% (23% among films), against a bar of 11% and 64% for predicting no change", "least_change_taken_as_resolved": "26%"}, "refractive index": {"bar": "missed, with an error in a change of 4.1% among films, against a bar of 3.5% and 19% for predicting no change", "least_change_taken_as_resolved": "7%"}, "dielectric constant κ": {"bar": "missed, with an error in a change of 37% (45% among films), against a bar of 15% and 90% for predicting no change", "least_change_taken_as_resolved": "57%"}, "Tauc gap": {"bar": "missed, with an error in a change of 23%, against a bar of 9% and 39% for predicting no change", "least_change_taken_as_resolved": "26%"}, "mean bond length": {"bar": "missed, with an error in a change of 2.7% among films, against a bar of 2% and 22% for predicting no change", "least_change_taken_as_resolved": "4%"}, "mean coordination number": {"bar": "missed, with an error in a change of 13% (15% among films), against a bar of 10% and 69% for predicting no change", "least_change_taken_as_resolved": "17%"}}}, "atoms_in_the_cell": {"Hf": 19, "O": 66, "Si": 14}, "density_g_per_cm3": 6.308, "youngs_modulus_gpa": 110.717, "mean_coordination": 5.242, "mean_bond_length_angstrom": 1.951, "formation_energy_ev_per_atom": -3.368, "bulk_modulus_gpa": 98.938, "shear_modulus_gpa": 42.146, "failures": [], "structure_from_the_learned_potential": {"cubic_cell_side_angstrom": 10.907, "positions_angstrom": {"Hf": [[2.669, 6.025, 8.218], [8.536, 10.059, 6.495], [7.598, 0.292, 10.145], [7.17, 5.174, 10.423], [3.856, 5.711, 4.779], [5.996, 4.795, 7.278], [6.234, 4.593, 2.883], [5.34, 9.293, 5.55], [10.324, 4.245, 1.773], [2.322, 3.496, 3.182], [5.316, 2.08, 1.228], [6.115, 1.664, 5.319], [10.381, 1.756, 4.916], [2.598, 0.782, 10.607], [8.539, 2.645, 7.73], [6.298, 8.058, 8.92], [2.535, 1.154, 6.554], [10.717, 7.35, 7.119], [5.024, 1.816, 8.581]], "O": [[3.769, 5.29, 0.604], [4.568, 1.85, 6.512], [3.587, 2.675, 10.865], [4.985, 3.69, 8.62], [5.567, 4.655, 4.905], [7.424, 1.47, 1.168], [4.905, 6.14, 2.879], [5.334, 8.928, 3.525], [7.246, 6.257, 6.74], [0.848, 1.252, 10.001], [3.426, 7.75, 1.279], [4.859, 0.201, 1.767], [10.42, 6.673, 8.912], [7.066, 3.184, 6.384], [8.319, 8.235, 2.218], [0.554, 0.247, 3.611], [8.897, 1.324, 3.571], [10.228, 3.35, 6.31], [5.559, 0.98, 10.371], [7.706, 4.195, 8.743], [2.729, 9.775, 10.757], [7.571, 6.3, 3.997], [2.527, 5.726, 2.965], [2.607, 4.251, 4.954], [10.18, 7.875, 0.305], [7.375, 8.501, 5.554], [3.203, 0.852, 8.59], [9.531, 6.871, 5.628], [9.91, 9.066, 7.474], [10.665, 9.156, 2.418], [9.357, 5.281, 0.003], [0.673, 0.753, 6.134], [2.523, 1.662, 4.308], [5.259, 8.414, 7.318], [1.531, 4.046, 1.157], [3.143, 10.017, 6.104], [4.11, 5.67, 6.897], [4.932, 0.283, 4.374], [5.854, 6.041, 9.139], [9.57, 9.9, 4.801], [2.921, 10.099, 3.153], [7.243, 5.948, 1.581], [0.228, 3.199, 3.412], [10.544, 3.308, 8.748], [7.486, 9.738, 8.762], [4.303, 3.383, 2.574], [5.135, 8.681, 10.358], [2.176, 1.346, 1.755], [1.827, 7.742, 7.024], [0.917, 5.33, 7.262], [9.797, 6.01, 2.568], [7.977, 7.11, 9.928], [8.822, 10.146, 0.484], [8.418, 3.691, 2.48], [3.578, 7.745, 5.099], [6.598, 10.816, 6.14], [8.908, 1.148, 6.315], [2.983, 7.401, 9.557], [9.188, 1.364, 9.375], [1.852, 2.888, 7.25], [2.264, 4.577, 9.513], [1.019, 8.755, 4.83], [10.061, 2.722, 0.508], [6.212, 3.87, 0.801], [6.999, 1.453, 8.38], [6.496, 2.384, 3.318]], "Si": [[10.871, 9.633, 3.933], [8.334, 6.668, 2.554], [2.381, 8.627, 5.742], [10.464, 2.179, 9.99], [2.091, 0.573, 3.155], [4.567, 10.252, 3.07], [7.934, 6.955, 5.481], [3.566, 8.4, 10.688], [9.549, 6.768, 10.237], [3.608, 6.278, 1.879], [2.764, 4.139, 0.058], [7.986, 2.116, 2.549], [0.526, 3.751, 7.375], [9.482, 8.946, 1.312]]}}, "structure_relaxed_by_dft": {"cubic_cell_side_angstrom": 10.841, "positions_angstrom": {"Hf": [[2.636, 6.011, 8.183], [8.424, 10.015, 6.552], [7.51, 0.306, 10.055], [7.107, 5.136, 10.377], [3.8, 5.666, 4.758], [5.927, 4.792, 7.205], [6.192, 4.54, 2.9], [5.3, 9.191, 5.527], [10.244, 4.234, 1.78], [2.3, 3.443, 3.164], [5.247, 2.056, 1.212], [6.24, 1.583, 5.346], [10.266, 1.68, 4.832], [2.594, 0.782, 10.49], [8.495, 2.684, 7.665], [6.275, 7.986, 8.859], [2.536, 1.18, 6.467], [10.676, 7.32, 7.071], [4.98, 1.823, 8.483]], "O": [[3.72, 5.262, 0.599], [4.593, 1.851, 6.424], [3.552, 2.671, 10.774], [4.934, 3.7, 8.563], [5.536, 4.664, 4.915], [7.35, 1.496, 1.07], [4.858, 6.072, 2.875], [5.373, 8.79, 3.512], [7.222, 6.266, 6.771], [0.823, 1.254, 9.966], [3.43, 7.729, 1.312], [4.925, 0.139, 1.729], [10.427, 6.633, 8.875], [7.02, 3.239, 6.344], [8.21, 8.214, 2.194], [0.613, 0.233, 3.576], [8.898, 1.229, 3.375], [10.156, 3.28, 6.271], [5.457, 0.953, 10.269], [7.672, 4.177, 8.705], [2.713, 9.721, 10.697], [7.5, 6.271, 4.001], [2.47, 5.675, 2.952], [2.588, 4.174, 4.942], [10.113, 7.852, 0.312], [7.386, 8.472, 5.545], [3.172, 0.843, 8.496], [9.504, 6.806, 5.579], [9.86, 9.022, 7.444], [10.553, 9.101, 2.438], [9.314, 5.254, 0.03], [0.646, 0.779, 6.106], [2.578, 1.614, 4.292], [5.197, 8.279, 7.272], [1.493, 4.005, 1.154], [3.141, 9.976, 6.062], [4.05, 5.657, 6.848], [5.047, 0.237, 4.33], [5.787, 6.008, 9.116], [9.539, 9.986, 4.842], [2.992, 9.998, 3.148], [7.174, 5.909, 1.577], [0.218, 3.14, 3.41], [10.474, 3.323, 8.703], [7.468, 9.677, 8.652], [4.284, 3.362, 2.572], [5.146, 8.654, 10.311], [2.26, 1.338, 1.747], [1.845, 7.727, 7.024], [0.9, 5.314, 7.164], [9.718, 5.998, 2.573], [7.948, 7.06, 9.837], [8.751, 10.118, 0.458], [8.354, 3.673, 2.48], [3.527, 7.698, 5.039], [6.457, 10.668, 6.288], [8.595, 1.211, 6.103], [2.99, 7.348, 9.54], [9.128, 1.345, 9.262], [1.862, 2.885, 7.229], [2.184, 4.552, 9.449], [0.986, 8.698, 4.838], [9.931, 2.708, 0.511], [6.164, 3.828, 0.801], [6.952, 1.471, 8.312], [6.486, 2.333, 3.306]], "Si": [[10.789, 9.598, 3.938], [8.248, 6.651, 2.551], [2.366, 8.591, 5.718], [10.373, 2.176, 9.929], [2.158, 0.531, 3.132], [4.645, 10.132, 3.037], [7.909, 6.913, 5.477], [3.575, 8.364, 10.651], [9.516, 6.729, 10.177], [3.566, 6.241, 1.882], [2.714, 4.116, 0.047], [7.939, 2.085, 2.466], [0.525, 3.734, 7.318], [9.393, 8.921, 1.306]]}}, "run_times": ["melt and quench on the learned potential PET-MAD-S 1.6 (with VASP's single points, to correct its pressure), 6 runs (98 to 101 atoms): 5,894 to 10,644 s each on 4 vCPUs (AMD EPYC).", "r²SCAN+rVV10 relaxation in VASP, 6 runs (98 to 101 atoms): 284 to 994 s each on 16 vCPUs (AMD EPYC, Intel Xeon).", "r²SCAN response to a field in VASP, 4 runs (98 to 101 atoms): 1,356 to 2,168 s each on 16 vCPUs (AMD EPYC, Intel Xeon).", "r²SCAN+rVV10 force constants in VASP, 4 runs (98 to 101 atoms): 772 to 1,428 s each on 16 vCPUs (AMD EPYC).", "r²SCAN+rVV10 elastic constants in VASP, 6 runs (98 to 101 atoms): 463 to 1,223 s each on 16 vCPUs (AMD EPYC, Intel Xeon).", "HSE06 levels in VASP, 4 runs (98 to 101 atoms): 163 to 280 s each on 16 vCPUs (AMD EPYC, Intel Xeon).", "r²SCAN optical spectrum in VASP, 4 runs (98 to 101 atoms): 575 to 790 s each on 16 vCPUs (AMD EPYC, Intel Xeon)."]}